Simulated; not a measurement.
{"formula": "CdS2", "space_group": "Pa-3", "property": "point defect", "of": {"defect": "S vacancy"}, "method": {"name": "HSE06 supercell at one k-point, with the atoms held where r²SCAN left them after a search in PBEsol, and corrected for its size", "program": "VASP 6.6.1, with our DFT code for the band gap and the permittivities, and pydefect 0.10.1 for the correction", "known_error": "Seven anion vacancies' levels were 0.5 eV from measured ones on average."}, "notes": ["Only the nearest neighbours are listed, so longer bonds may be left out.", "The remaining notes are on the crystal's structure and ground state.", "The gap in r²SCAN is typically 20 to 30% too narrow, by our tests."], "caution": "Some of these results are doubtful; see the notes after them.", "structure": {"cell": {"a": 6.346}, "sites": [["Cd", "4a", 0, 0, 0], ["S", "8c", 0.4054, 0.4054, 0.4054]], "relaxed_in": "r²SCAN", "starting_structure": "a calculated one from the Materials Project"}, "values": {"host_band_gap_eV": 2.2, "stable_charges": [0, -4], "transition_levels": [{"charges": "0/-4", "above_valence_band_eV": 1.5, "below_conduction_band_eV": 0.7}]}, "ground_state": {"method": "r²SCAN", "program": "our DFT code", "energy_above_hull_meV_per_atom": 51, "magnetic_order": "none"}, "notes_on_the_results": {"notes": ["Charges from +2 to −4 were calculated, in a supercell of 48 atoms whose images lie 11.0 Å apart. There, at one mean-value k-point, away from Γ, VASP relaxed 13 defect structures with PBEsol, and then, with r²SCAN, the best at each charge that the defect held. A relaxation stops, often at its first step in the second functional, once it is predicted to gain under 4 meV more in the first or 8 meV in the second, and that gain is counted. One that runs out of steps may have up to 50 meV left. The size correction (after Kumagai and Oba) uses a static permittivity of 13.0.", "VASP then ran HSE06 on five of the defect's structures and on the perfect cell, with the atoms held. Those are the states that were stable in r²SCAN or might become so, and the hybrid hasn't tested any other charge. The valence-band top is the perfect cell's highest level, moved by r²SCAN's step from its k-point to the true top, and the gap of 2.2 eV is HSE06's by our DFT code.", "As the Fermi level rises through the gap, the defect's charge goes from 0 to −4. (0/−4) lies 1.50 eV above the valence-band top and 0.70 eV below the conduction-band bottom. It takes more than one electron at once (negative U), and there the charge −1 lies 0.67 eV higher, −2 lies 0.64 eV higher and −3 lies 0.60 eV higher. No positive state was found to be stable in the gap.", "Counting from the valence-band top, the study from r²SCAN's energies, in the same gap, has (0/−4) at 1.47 eV.", "At a charge of 0, its nearest S (at first 2.08 Å away) moves about 0.45 Å inwards. At a charge of −4, one S atom nearby moves 1.4 Å, to lie between two empty sites, and then has 4 Cd at 2.46 to 2.77 Å, while 2 other S atoms move 0.7 to 1.1 Å towards the site.", "In the study in r²SCAN, the last electron at a charge of −4 is bound hardly more deeply, if at all, than one that traps itself in the perfect crystal, which gains 0.65 eV with its self-interaction avoided. So it may belong or pass to the host, and that charge may not be stable."]}, "run_times": {"this_property": ["Our DFT code, r²SCAN single point (12 atoms, 54 k-points): 6 s on 4 vCPUs (Intel Xeon).", "Our DFT code, HSE06 single point with band energies (12 atoms, 54 k-points, bands at 2 k-points): 40 s on 16 vCPUs (AMD EPYC).", "Our DFT code, r²SCAN single point with band energies (12 atoms, 5×5×5 k-mesh, bands at 4 k-points): 6 s on 4 vCPUs (AMD EPYC).", "Our DFT code, r²SCAN DFPT Γ-point phonons, permittivity and Born charges with their ground state (12 atoms, 54 k-points, further k-points of its own for the field's response): 17 s on 16 vCPUs (AMD EPYC).", "pydefect, finite-size charge corrections, 19 runs: 2 to 4 s each on 4 vCPUs (AMD EPYC), summing to 48 s.", "Its runs, timed or not, include those on the perfect crystal, and the semilocal search for the defect's structures."]}}